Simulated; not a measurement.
{"formula": "NiGa", "space_group": "Pm-3m", "property": "an error bar on a formation energy", "method": {"name": "BEEF-vdW's ensemble, starting from the crystal as relaxed in r²SCAN", "program": "VASP 6.6.1", "settings": {"compare": "elements"}, "run_in": "BEEF-vdW", "as_run": ["Energies in BEEF-vdW, by VASP. Each spread is one standard deviation over its ensemble of functionals, with the structures and densities held.", "The crystal was relaxed again in BEEF-vdW, without spin, as its ground state had no moments, and its volume grew by 6.2%."], "by_quantity": ["formation energy: BEEF-vdW, with its ensemble's spread"], "in_general": "The crystal, its elements and competing phases are relaxed in BEEF-vdW, a trained functional with an ensemble of variants (Wellendorff et al., 2012). Of our 124 nonmagnetic compounds, 65% had a measured enthalpy within one spread. BEEF-vdW's formation enthalpies were 0.18 eV per atom too shallow for insulators, 0.12 for carbides, nitrides and borides, and about right for intermetallics. The spread misses errors that all variants share, as in NiO. VASP gives the energies, their parts, forces and stresses, and ASE makes the ensemble's members from the parts. Our own scripts step the structures to their minima, take differences between phases, and work out the members' spread and shares."}, "notes": ["Energies in BEEF-vdW, by VASP. Each spread is one standard deviation over its ensemble of functionals, with the structures and densities held.", "It wasn't set against any competing phase."], "values": {"formation_energy_in_BEEF-vdW_in_eV_per_atom": -0.33, "spread_of_the_formation_energy_over_BEEF-vdW's_ensemble_in_eV_per_atom": 0.131}, "structure": {"cell": {"a": 2.878}, "sites": [["Ni", "1a", 0, 0, 0], ["Ga", "1b", 0.5, 0.5, 0.5]], "relaxed_in": "r²SCAN", "starting_structure": "a measured one from the Crystallography Open Database"}, "notes_on_the_results": {"notes": ["The crystal was relaxed again in BEEF-vdW, without spin, as its ground state had no moments, and its volume grew by 6.2%.", "Formation energy: −0.330 eV per atom, with a spread of 0.131, from ferromagnetic fcc Ni (space group Fm-3m) and α-Ga (space group Cmce)."], "on_the_method": {"uncertainty_of_the_calculation": {"formation energy": "0.13 eV per atom"}}}, "run_times": {"this_calculation": ["VASP, BEEF-vdW single point (2 atoms, 256 k-points, light settings): 11 s on 16 vCPUs (Intel Xeon).", "The learned potential PET-OMat, finite-difference Hessian to precondition DFT's relaxation, 2 runs (2 atoms): 11 to 13 s each on 4 vCPUs (AMD EPYC).", "VASP, BEEF-vdW relaxation, 2 runs (2 atoms, 3 steps): 54 s (4,394 k-points) and 55 s (2,048 k-points) on 16 vCPUs.", "VASP, BEEF-vdW single point with its error ensemble, 3 runs: from 20 s (2 atoms, 4,394 k-points) to 2.6 min (4 atoms, 1,440 k-points) on 16 vCPUs, summing to 3.6 min.", "Together these used 91 vCPU-minutes."]}}